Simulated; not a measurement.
{"formula": "C7H7ClN4", "space_group": "P2_1/c", "property": "Bader charges", "method": {"name": "r²SCAN+rVV10, with Bader's analysis of the density", "program": "our DFT code", "known_error": "In our tests on over 100 crystals, our DFT code's and VASP's mean charges of an element differed by 0.01 e in the median, and by about 0.3 e at most, in perchlorates, where our DFT code's match a calculation with all the electrons."}, "notes": ["Sites are numbered by element in the order of the structure's list, and are given only where an element's atoms differ by 0.05 e or more.", "A Bader charge is not an oxidation state: in a salt it's usually smaller, and in an alloy it also counts how the atoms share the space.", "Our own script averages the atoms' charges, and gives any maximum of the density on a bond between two like atoms of a non-metal or metalloid to those atoms.", "The remaining notes are on the crystal's structure and ground state.", "In a crystal of molecules, the gap in r²SCAN+rVV10 was typically 35 to 45% narrower than by G₀W₀ in our tests."], "structure": {"cell": {"a": 7.69, "b": 15.72, "c": 6.699, "beta": 91.4}, "sites": [["C", "4e", 0.006, 0.1531, 0.1519], ["C", "4e", 0.181, 0.6639, 0.3438], ["C", "4e", 0.1965, 0.5095, 0.2579], ["C", "4e", 0.2985, 0.1324, 0.6546], ["C", "4e", 0.4028, 0.19, 0.7773], ["C", "4e", 0.4475, 0.5772, 0.2948], ["C", "4e", 0.4833, 0.0038, 0.7394], ["H", "4e", 0.0594, 0.0066, 0.7471], ["H", "4e", 0.159, 0.1472, 0.665], ["H", "4e", 0.2136, 0.7091, 0.2269], ["H", "4e", 0.2268, 0.6885, 0.4883], ["H", "4e", 0.336, 0.1398, 0.4993], ["H", "4e", 0.3945, 0.5367, 0.7833], ["H", "4e", 0.4677, 0.1298, 0.1711], ["N", "4e", 0.1546, 0.1444, 0.1477], ["N", "4e", 0.2694, 0.5836, 0.306], ["N", "4e", 0.325, 0.0446, 0.7184], ["N", "4e", 0.4875, 0.2352, 0.8738], ["Cl", "4e", 0.1409, 0.6205, 0.8394]], "relaxed_in": "r²SCAN+rVV10", "starting_structure": "a measured one from the Crystallography Open Database"}, "values": {"mean_charges_e": {"C": 0.67, "H": 0.19, "N": -1.31, "Cl": -0.79}, "charges_of_unlike_sites_e": {"C1": 0.99, "C2": 0.44, "C3": 1.09, "C4": 0.41, "C5": 1.0, "C6": 0.39, "C7": 0.36, "H1": 0.24, "H2": 0.2, "H3": 0.17, "H4": 0.17, "H5": 0.15, "H6": 0.21, "H7": 0.19}, "mean_basin_volumes_Å3": {"C": 9.3, "H": 4.9, "N": 16.3, "Cl": 36.1}}, "ground_state": {"method": "r²SCAN+rVV10", "program": "our DFT code", "energy_above_hull_meV_per_atom": 325, "magnetic_order": "none"}, "notes_on_the_results": {"notes": ["The remaining notes are on the crystal's structure and ground state.", "Its volume ends 5% smaller than in the measured structure from which it began. The calculation leaves out thermal and zero-point expansion."]}, "run_times": {"this_property": ["Our DFT code, r²SCAN+rVV10 single point with Bader charges (76 atoms, 48 k-points): 44 s on 16 vCPUs (AMD EPYC)."]}}